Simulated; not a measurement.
{"material": "amorphous Al₀.₈Y₀.₂O₁.₅ on Ge", "family": "amorphous insulators on silicon, germanium and other cubic channels", "design": {"channel": "Ge", "host": "Al", "guest": "Y", "share": 0.2, "nitrogen": 0}, "what": "one cell of amorphous Al₀.₈Y₀.₂O₁.₅", "formula": "Al37Y9O69", "method": "Quenched from the melt with the learned potential PET-MAD, which also gave the vibrations, and relaxed with its cell in r²SCAN (our DFT code). The gap with vibrations is from one snapshot, so its difference from the gap at rest is noisy. A gap is at Γ. It passes over one filled level for every 20 anions, and up to as many empty ones that are spread over fewer than ten atoms. Our DFT code is version 0.2.0, and VASP is version 6.6.1, in our patched build r10. PET-MAD gives forces in two ways, as the gradient of its energy and by a quicker direct prediction, which needn't agree with it. This cell was quenched with the gradient, and the glasses in the method's own check against measurements with the direct forces. The optical permittivity is from r²SCAN in VASP.", "check_against_measurements": {"summary": "This method failed its check, against internal photoemission from one group on 12 channels and photoemission from seven groups on silicon. Between channels, a change in the insulator's conduction edge over the channel's valence edge was 0.68 eV off (root mean square), where 0.5 was allowed and predicting no change gives 0.70. A change of insulator was 0.69 eV off for electrons, against 0.64, and 0.87 for holes, against 0.92. Without silica, both were about twice as far off as predicting no change. Against internal photoemission, the conduction edges of insulators other than silica lay 0.5 eV too low on silicon, on average, and 0.5 eV too high on germanium. Barriers for holes were 0.7 eV too high on average, and Al₂O₃'s and HfO₂'s on silicon 0.9 to 2.3 eV too high. Nine of the alloy channels weren't compared, SiGe among them. The channel's gap, which the barrier for electrons subtracts, is unchecked, as are the density, the permittivity and the bonds.", "properties": {}}, "caveats": ["By our own rule, a cell is partly crystallised if its cations' strongest Bragg peak is over half a perfect crystal's. Glassy ones have 0.15 to 0.4 of it, and some lie between.", "The hybrid's gaps of these glasses can miss those of real films by about 2 eV either way. Silica's is 9.9 eV against a measured 8.9 (Afanas'ev and Stesmans, 2000)."], "quench_ps": 13.8, "partly_crystallised": false, "density_g_cm3": 3.406, "optical_permittivity_zz": 2.868, "gap_ev": {"r2scan": 4.494, "hse06": 5.55, "dielectric_dependent_pbe0": 7.253, "dielectric_dependent_pbe0_with_vibrations": 7.099}, "cations": {"Al": {"anions_around": 4.27, "median_bond_angstrom": 1.784}, "Y": {"anions_around": 7.0, "median_bond_angstrom": 2.333}}, "largest_force_left_ev_angstrom": 0.028, "structure_from_learned_potential": {"lattice_angstrom": [[11.245, 0.0, 0.0], [0.0, 11.245, 0.0], [0.0, 0.0, 11.245]], "sites_fractional": [["Al", 0.6695, 0.7226, 0.0731], ["O", 0.354, 0.5799, 0.209], ["O", 0.8854, 0.8086, 0.2208], ["O", 0.6338, 0.2427, 0.3075], ["O", 0.2216, 0.394, 0.1328], ["O", 0.5199, 0.6791, 0.3672], ["Al", 0.8774, 0.1437, 0.2721], ["Al", 0.6035, 0.3266, 0.1788], ["O", 0.1132, 0.1415, 0.0557], ["Al", 0.2102, 0.4328, 0.9815], ["O", 0.0895, 0.6331, 0.6203], ["O", 0.7, 0.4957, 0.4245], ["Al", 0.4407, 0.1424, 0.6062], ["Y", 0.7717, 0.1309, 0.5981], ["Y", 0.933, 0.6014, 0.8781], ["O", 0.3767, 0.2843, 0.6337], ["O", 0.5231, 0.6604, 0.0639], ["Y", 0.0888, 0.0337, 0.6439], ["O", 0.9237, 0.5585, 0.2331], ["O", 0.1433, 0.188, 0.7555], ["Al", 0.9846, 0.6988, 0.267], ["Al", 0.1249, 0.0415, 0.1842], ["O", 0.4593, 0.3203, 0.1045], ["O", 0.4358, 0.5296, 0.5379], ["Al", 0.9576, 0.146, 0.0252], ["Al", 0.5135, 0.6023, 0.2212], ["O", 0.333, 0.3288, 0.3429], ["O", 0.2886, 0.7297, 0.0104], ["O", 0.6999, 0.8728, 0.0619], ["O", 0.485, 0.1688, 0.4619], ["O", 0.7533, 0.9906, 0.7627], ["O", 0.7162, 0.3643, 0.8704], ["O", 0.6256, 0.7669, 0.6869], ["O", 0.7021, 0.0235, 0.4484], ["Al", 0.5925, 0.1031, 0.3697], ["Al", 0.2667, 0.6963, 0.2667], ["O", 0.0753, 0.2959, 0.3326], ["O", 0.6829, 0.6472, 0.2193], ["O", 0.3962, 0.9286, 0.4429], ["Al", 0.7948, 0.4439, 0.5337], ["Al", 0.1269, 0.7329, 0.5115], ["O", 0.3474, 0.4827, 0.9309], ["Al", 0.2164, 0.2275, 0.3595], ["O", 0.5205, 0.4502, 0.2645], ["O", 0.4325, 0.6579, 0.8161], ["O", 0.9994, 0.0404, 0.2751], ["Al", 0.3032, 0.871, 0.0783], ["Al", 0.602, 0.0076, 0.7805], ["O", 0.9088, 0.2285, 0.9056], ["O", 0.9013, 0.4473, 0.0246], ["Al", 0.0731, 0.9236, 0.9408], ["Al", 0.4089, 0.6714, 0.482], ["Al", 0.007, 0.2895, 0.7932], ["Al", 0.7498, 0.697, 0.6394], ["O", 0.9023, 0.2359, 0.1438], ["Al", 0.7904, 0.3276, 0.0037], ["O", 0.7093, 0.3273, 0.5993], ["O", 0.1082, 0.5508, 0.9835], ["Al", 0.4028, 0.6278, 0.963], ["Al", 0.8762, 0.9014, 0.7334], ["Al", 0.677, 0.6425, 0.3819], ["O", 0.7568, 0.5388, 0.6622], ["Al", 0.8394, 0.9201, 0.1254], ["O", 0.0377, 0.768, 0.9491], ["O", 0.2184, 0.9984, 0.8915], ["O", 0.1262, 0.6857, 0.1954], ["O", 0.9367, 0.9898, 0.0235], ["O", 0.5082, 0.0309, 0.258], ["O", 0.7089, 0.4245, 0.1207], ["O", 0.8643, 0.746, 0.7354], ["O", 0.1695, 0.8733, 0.5657], ["O", 0.7861, 0.6467, 0.0079], ["O", 0.4144, 0.964, 0.0367], ["O", 0.467, 0.9182, 0.793], ["O", 0.5522, 0.0866, 0.9053], ["O", 0.1322, 0.3193, 0.9146], ["Al", 0.6777, 0.4143, 0.732], ["O", 0.9764, 0.4444, 0.7632], ["Y", 0.5201, 0.2874, 0.9203], ["Al", 0.3882, 0.025, 0.8927], ["Y", 0.3655, 0.4893, 0.7112], ["O", 0.0061, 0.9557, 0.8002], ["O", 0.2469, 0.0846, 0.2804], ["Y", 0.5168, 0.3653, 0.4454], ["Y", 0.5999, 0.0423, 0.0906], ["O", 0.3883, 0.767, 0.6077], ["O", 0.7606, 0.7313, 0.4793], ["O", 0.9091, 0.961, 0.585], ["O", 0.7754, 0.0335, 0.2159], ["O", 0.5773, 0.1135, 0.6712], ["O", 0.351, 0.1825, 0.8963], ["O", 0.5274, 0.4132, 0.7613], ["O", 0.156, 0.198, 0.5099], ["Al", 0.4834, 0.7746, 0.7323], ["Al", 0.3217, 0.9079, 0.5704], ["O", 0.1842, 0.4108, 0.646], ["O", 0.0135, 0.7544, 0.4076], ["Y", 0.8531, 0.8996, 0.4076], ["O", 0.9523, 0.4255, 0.5159], ["Al", 0.2246, 0.2621, 0.6391], ["O", 0.8739, 0.1962, 0.4196], ["Al", 0.1375, 0.6912, 0.0366], ["Al", 0.9984, 0.2702, 0.481], ["Al", 0.8078, 0.5409, 0.1251], ["Al", 0.3703, 0.9769, 0.3045], ["O", 0.3287, 0.8388, 0.2302], ["O", 0.6684, 0.2244, 0.0562], ["O", 0.3184, 0.0484, 0.6411], ["O", 0.9569, 0.2199, 0.6415], ["Al", 0.0497, 0.4875, 0.6304], ["Y", 0.0312, 0.398, 0.1709], ["O", 0.1528, 0.9136, 0.0944], ["Al", 0.1974, 0.1682, 0.9108], ["Al", 0.3637, 0.4043, 0.2059], ["O", 0.2592, 0.686, 0.4223]]}, "structure_after_r2scan": {"lattice_angstrom": [[11.183, 0.059, 0.159], [0.059, 11.208, -0.094], [0.159, -0.094, 11.292]], "sites_fractional": [["Al", 0.6709, 0.7216, 0.0741], ["O", 0.3567, 0.5775, 0.2092], ["O", 0.8861, 0.8072, 0.2209], ["O", 0.6415, 0.2393, 0.2995], ["O", 0.2225, 0.3971, 0.1343], ["O", 0.5197, 0.6765, 0.3678], ["Al", 0.8663, 0.1444, 0.2783], ["Al", 0.607, 0.3248, 0.1743], ["O", 0.1081, 0.1451, 0.0626], ["Al", 0.213, 0.4336, 0.9837], ["O", 0.0876, 0.6334, 0.6204], ["O", 0.7016, 0.494, 0.4206], ["Al", 0.4423, 0.1407, 0.6037], ["Y", 0.7713, 0.1313, 0.5995], ["Y", 0.9387, 0.6059, 0.8779], ["O", 0.3776, 0.2834, 0.6343], ["O", 0.526, 0.6572, 0.0631], ["Y", 0.0879, 0.0358, 0.6461], ["O", 0.9232, 0.5557, 0.2325], ["O", 0.1422, 0.1913, 0.7586], ["Al", 0.9845, 0.6955, 0.2663], ["Al", 0.1197, 0.0426, 0.1877], ["O", 0.4616, 0.315, 0.1052], ["O", 0.435, 0.5279, 0.5383], ["Al", 0.9517, 0.1465, 0.0317], ["Al", 0.5162, 0.5992, 0.2208], ["O", 0.3345, 0.3269, 0.3422], ["O", 0.2926, 0.7302, 0.0104], ["O", 0.6997, 0.8718, 0.063], ["O", 0.4931, 0.1694, 0.4614], ["O", 0.7534, 0.9934, 0.7654], ["O", 0.7187, 0.368, 0.8641], ["O", 0.6261, 0.7782, 0.6904], ["O", 0.7078, 0.0252, 0.4456], ["Al", 0.5987, 0.1006, 0.364], ["Al", 0.2667, 0.6952, 0.2659], ["O", 0.0763, 0.2938, 0.3339], ["O", 0.6839, 0.6464, 0.2184], ["O", 0.3956, 0.9286, 0.4403], ["Al", 0.7943, 0.4442, 0.5296], ["Al", 0.1246, 0.7321, 0.5113], ["O", 0.3536, 0.4797, 0.9332], ["Al", 0.2175, 0.227, 0.3601], ["O", 0.5223, 0.4473, 0.2638], ["O", 0.434, 0.6567, 0.8141], ["O", 0.9909, 0.0379, 0.279], ["Al", 0.3032, 0.8714, 0.0807], ["Al", 0.5996, 0.0023, 0.7782], ["O", 0.9085, 0.2275, 0.9105], ["O", 0.9053, 0.4451, 0.0233], ["Al", 0.0726, 0.9258, 0.9412], ["Al", 0.4063, 0.6681, 0.4817], ["Al", 0.0054, 0.2909, 0.7961], ["Al", 0.7494, 0.7006, 0.6393], ["O", 0.8984, 0.2355, 0.1532], ["Al", 0.7903, 0.3316, 0.995], ["O", 0.7089, 0.3287, 0.5965], ["O", 0.1142, 0.5549, 0.9759], ["Al", 0.4078, 0.6262, 0.9617], ["Al", 0.877, 0.9025, 0.7348], ["Al", 0.6778, 0.6417, 0.3813], ["O", 0.752, 0.542, 0.6571], ["Al", 0.8376, 0.9183, 0.1278], ["O", 0.0408, 0.7704, 0.9489], ["O", 0.215, 0.0033, 0.8937], ["O", 0.128, 0.6847, 0.1934], ["O", 0.9352, 0.9901, 0.0261], ["O", 0.5094, 0.0297, 0.2571], ["O", 0.7061, 0.4279, 0.1133], ["O", 0.8633, 0.7468, 0.7352], ["O", 0.1682, 0.8728, 0.5649], ["O", 0.7916, 0.6467, 0.0089], ["O", 0.411, 0.968, 0.0392], ["O", 0.4594, 0.9192, 0.794], ["O", 0.5498, 0.0857, 0.9038], ["O", 0.1287, 0.322, 0.9217], ["Al", 0.6771, 0.4176, 0.7291], ["O", 0.9752, 0.4452, 0.7645], ["Y", 0.5201, 0.2882, 0.9177], ["Al", 0.3859, 0.0285, 0.897], ["Y", 0.3649, 0.4863, 0.7117], ["O", 0.0062, 0.9552, 0.8014], ["O", 0.2442, 0.0824, 0.2809], ["Y", 0.5191, 0.3645, 0.4427], ["Y", 0.5992, 0.0452, 0.0869], ["O", 0.3884, 0.7678, 0.6064], ["O", 0.7592, 0.7307, 0.4796], ["O", 0.9107, 0.9609, 0.5866], ["O", 0.7691, 0.0351, 0.2139], ["O", 0.5758, 0.1078, 0.6702], ["O", 0.3482, 0.186, 0.9], ["O", 0.5266, 0.4114, 0.7608], ["O", 0.1565, 0.1994, 0.5104], ["Al", 0.4797, 0.7755, 0.7312], ["Al", 0.3205, 0.9079, 0.5683], ["O", 0.184, 0.4104, 0.6473], ["O", 0.0135, 0.7509, 0.407], ["Y", 0.8585, 0.8983, 0.4096], ["O", 0.9535, 0.4256, 0.5184], ["Al", 0.225, 0.2605, 0.6398], ["O", 0.8716, 0.2011, 0.4247], ["Al", 0.14, 0.6939, 0.0352], ["Al", 0.9989, 0.2693, 0.4833], ["Al", 0.8103, 0.5395, 0.1237], ["Al", 0.3706, 0.9759, 0.3035], ["O", 0.3285, 0.8373, 0.23], ["O", 0.6731, 0.2247, 0.0482], ["O", 0.3154, 0.0508, 0.637], ["O", 0.9566, 0.2195, 0.6444], ["Al", 0.0491, 0.4874, 0.6311], ["Y", 0.0301, 0.3888, 0.171], ["O", 0.1517, 0.9148, 0.0958], ["Al", 0.1937, 0.1712, 0.9144], ["Al", 0.3647, 0.4028, 0.2064], ["O", 0.2585, 0.6836, 0.4212]]}, "run_times": ["r²SCAN and HSE06 on the channel's crystal in our DFT code (8 atoms): 44 s on 16 vCPUs (Intel Xeon).", "melt and quench of the insulator on the channel with PET-MAD, 10 runs (254 atoms): 640 to 1,597 s each on 16 vCPUs (AMD EPYC, Intel Xeon).", "r²SCAN relaxation of the stack in our DFT code, 10 runs (254 atoms): 214 to 675 s each on 16 vCPUs (AMD EPYC).", "melt, quench and vibrations of the glass with PET-MAD, on its energy's gradient, 6 runs (115 atoms): 5,129 to 5,191 s each on 4 vCPUs (AMD EPYC).", "r²SCAN relaxation of the glass in our DFT code, 6 runs (115 atoms): 86 to 581 s each on 16 vCPUs (AMD EPYC, Intel Xeon).", "levels of the glass in our DFT code, once with HSE06 and twice with dielectric-dependent PBE0, 6 runs (115 atoms): 126 to 533 s each on 16 vCPUs (AMD EPYC, Intel Xeon)."]}